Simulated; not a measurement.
{"formula": "BaGa2Te2S2", "space_group": "Cccm", "property": "lattice thermal conductivity", "of": {"temperature_K": 300}, "method": {"name": "the phonons' Boltzmann equation with three-phonon, four-phonon and isotope scattering, and wave-like tunnelling between branches, on forces from r²SCAN+rVV10", "program": "The DFT code, phono3py 4.13 and FourPhonon 1.3, with our own scripts for the force constants", "known_error": "In our test of r²SCAN near 300 K on 44 crystals that are bonded in three dimensions, it lay typically 13% above single crystals' measured values and 50% above polycrystals', and one in ten was off by a factor of 2."}, "notes": ["Te and S are ordered here on sites with like surroundings, over which a real sample may mix them at random. The conductivity is the ordered model's. Scattering by disorder is left out, so the disordered alloy's may be several times lower, above all where it mixes unlike masses.", "The conductivity is a mean over directions, for the perfect lattice as it is at 0 K, whether or not that survives to this temperature.", "The force constants were fitted to the forces in 100 randomly displaced supercells, with Born charges found by perturbation theory with r²SCAN.", "The strongest bonds set the cubic forces' share, which says little of a loosely held atom.", "The carriers' medians are weighted by the heat that each mode carries, and that of the free path needn't be the product of the other two. These medians follow whichever modes still carry the heat, so more scattering can raise them.", "The carriers' speed along a direction is only its part that way, and the figures that name no direction are of the mean.", "Branches are counted from the lowest at each wavevector.", "The phonons' mesh has 550 wavevectors, and a listed mode's share of the heat is that of all its equivalent wavevectors together. The modes nearest Γ also stand for the longer waves that the mesh misses, so their shares, and those of the lowest frequencies, depend on the mesh.", "Tunnelling between branches is in the conductivity, and is left out of the shares of the heat and of the medians.", "Wavevectors q are in the reciprocal axes of the conventional cell.", "The values leave out spin–orbit coupling.", "The remaining notes are on the crystal's structure and ground state.", "The gap in r²SCAN+rVV10 is typically 20 to 30% too narrow, by our tests."], "structure": {"cell": {"a": 6.458, "b": 11.699, "c": 11.446}, "sites": [["Ba", "4a", 0, 0, 0.25], ["Ga", "8l", 0.0193, 0.2616, 0], ["Te", "8k", 0.25, 0.25, 0.3288], ["S", "8l", 0.2288, 0.1003, 0]], "relaxed_in": "r²SCAN+rVV10", "starting_structure": "a calculated one, made by putting other elements into a structure from the Materials Project or the Crystallography Open Database and relaxing it with the learned potential PET-OMat"}, "values": {"conductivity_W_per_m_K": 1.5, "conductivity_by_axis_W_per_m_K": {"a": 2.4, "b": 1.2, "c": 0.96}, "isotopically_pure_conductivity_W_per_m_K": 1.5, "conductivity_in_100_nm_grains_W_per_m_K": 1.2, "conductivity_by_axis_within_one_100_nm_grain_W_per_m_K": {"a": 1.9, "b": 0.93, "c": 0.73}, "frequency_below_which_heat_is_carried_in_100_nm_grains_cm-1": {"50%": 43, "90%": 177}, "percent_of_heat_by_the_lowest_three_branches_in_100_nm_grains": 40, "lattice_thermal_diffusivity_mm2_per_s": 1.2, "isochoric_heat_capacity_MJ_per_m3_K": 1.26, "heat_carriers": {"median_free_path_nm": 14, "median_speed_km_per_s": 1.6, "median_lifetime_ps": 8.3, "percent_of_heat_capacity_that_carries_half_the_heat": 1.9}, "heat_carriers_along_the_best_direction": {"median_speed_km_per_s": 1.5, "median_lifetime_ps": 7.4, "percent_of_heat_capacity_that_carries_half_the_heat": 1.3}, "heat_carriers_along_the_worst_direction": {"median_speed_km_per_s": 1.2, "median_lifetime_ps": 11, "percent_of_heat_capacity_that_carries_half_the_heat": 0.6}, "frequency_below_which_heat_is_carried_cm-1": {"50%": 37, "90%": 124}, "percent_of_heat_by_frequency_cm-1": {"0 to 25": 30, "25 to 50": 37, "50 to 75": 13, "75 to 100": 5, "100 to 125": 5, "125 to 150": 1, "150 to 175": 1, "175 to 200": 1, "200 to 225": 2, "over 225": 5}, "percent_of_heat_by_branch": {"1": 15, "2": 19, "3": 16, "4": 5, "5": 4, "6": 8, "7 to 42": 33}, "modes_that_carry_the_most_heat": [{"branch": 3, "at": "q = (1/11, 0, 0)", "equivalent_wavevectors": 2, "frequency_cm-1": 20, "speed_km_per_s": 4.0, "lifetime_ps": 69, "percent_of_heat": 4.1}, {"branch": 3, "at": "q = (1/11, 1/5, 0)", "equivalent_wavevectors": 4, "frequency_cm-1": 25, "speed_km_per_s": 3.5, "lifetime_ps": 23, "percent_of_heat": 2.2}, {"branch": 3, "at": "q = (0, 1/5, 0)", "equivalent_wavevectors": 2, "frequency_cm-1": 19, "speed_km_per_s": 3.2, "lifetime_ps": 42, "percent_of_heat": 2.0}, {"branch": 3, "at": "q = (0, 0, 1/5)", "equivalent_wavevectors": 2, "frequency_cm-1": 18, "speed_km_per_s": 3.1, "lifetime_ps": 42, "percent_of_heat": 2.0}, {"branch": 2, "at": "q = (1/11, 0, 1/5)", "equivalent_wavevectors": 4, "frequency_cm-1": 16, "speed_km_per_s": 2.0, "lifetime_ps": 58, "percent_of_heat": 1.9}, {"branch": 2, "at": "q = (1/11, 1/5, 0)", "equivalent_wavevectors": 4, "frequency_cm-1": 16, "speed_km_per_s": 2.0, "lifetime_ps": 52, "percent_of_heat": 1.7}, {"branch": 2, "at": "q = (1/11, 0, 0)", "equivalent_wavevectors": 2, "frequency_cm-1": 10, "speed_km_per_s": 2.1, "lifetime_ps": 97, "percent_of_heat": 1.6}, {"branch": 2, "at": "q = (0, 0, 1/5)", "equivalent_wavevectors": 2, "frequency_cm-1": 12, "speed_km_per_s": 2.1, "lifetime_ps": 64, "percent_of_heat": 1.4}], "heat_capacity_weighted_anharmonic_linewidth_percent_of_frequency": 2.0, "cubic_forces_at_classical_thermal_displacements_percent_of_harmonic": 19, "four_phonon_percent_of_heat_carrying_phonons_scattering": 11, "tunnelling_percent_of_conductivity": 6}, "ground_state": {"method": "r²SCAN+rVV10", "program": "dft", "energy_above_hull_meV_per_atom": 49, "magnetic_order": "none"}, "notes_on_the_results": {"notes": ["The conductivity would be 12% higher without four-phonon scattering, and 1% lower in the relaxation-time approximation.", "Our own correction for the longest sound waves, which phono3py's mesh samples poorly, gives 10% of the conductivity.", "The grains' walls are taken to scatter every phonon. The conductivity in grains includes 0.09 W/(m K) of tunnelling, which was calculated again with the walls' scattering added to the modes' widths. The values by axis within one grain include tunnelling.", "Tunnelling isn't calculated again for the mean values without four-phonon scattering and with one isotope of each element, but is held at 0.09 W/(m K).", "By the fitted force constants, the lowest optical mode at Γ is 24 cm⁻¹, with 58% of its kinetic energy on Ba and 39% on Te; and the lowest mode of the waves that double the cell, at q = (0, 0, 1/2), is 19 cm⁻¹, moving the atoms mostly along b, with 44% of its kinetic energy on Te, 30% on Ba and 18% on Ga. Under 40 cm⁻¹ the fit can be off by tens of cm⁻¹, and can hide a weak instability. A mode can be low because its atoms are heavy, so these shares needn't show which atom is held most loosely.", "A separate calculation of its harmonic spectrum, by frozen waves, found no imaginary mode at its own wavevectors."]}, "run_times": {"this_property": ["Drawing of randomly displaced supercells: 2 s on 4 vCPUs (AMD EPYC).", "r²SCAN+rVV10 single point, 104 runs: from 10 s (42 atoms, 6 k-points) to 58 s (70 atoms, 16 k-points) on 16 vCPUs (AMD EPYC), summing to 32 min.", "r²SCAN DFPT permittivity and Born charges with their ground state (14 atoms, 48 k-points, further k-points of its own for the field's response): 74 s on 16 vCPUs (AMD EPYC).", "phono3py and FourPhonon, phonon Boltzmann transport with three-phonon scattering and randomly sampled four-phonon processes, after a fit of force constants to given forces (14 atoms, 550 three-phonon q-points): 10 min on 16 vCPUs (AMD EPYC).", "Together these used 12 vCPU-hours."]}}